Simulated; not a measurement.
{"formula": "Y3ScAu2", "space_group": "Pmc2_1", "property": "Mössbauer parameters", "of": {"nucleus": "197Au"}, "method": {"name": "r²SCAN", "program": "dft", "known_error": "Those of linear gold(I) were 11 to 38% too small, and those of square-planar gold(III) up to 1.9 mm/s off, most of all where the measured one is near zero."}, "notes": ["Spin–orbit coupling is left out, which can move the gradients at and beside Au. In our tests it moved some heavy elements' by next to nothing, and Bi's in Bi₂Se₃ by over half.", "The line was fitted to shifts from −1.47 to +2.45 mm/s, so one outside that range may be further off."], "structure": {"cell": {"a": 4.935, "b": 8.882, "c": 6.902}, "sites": [["Y", "2a", 0, 0.0726, 0], ["Y", "2a", 0, 0.3412, 0.3551], ["Y", "2b", 0.5, 0.1725, 0.6587], ["Sc", "2b", 0.5, 0.4243, 0.0187], ["Au", "2a", 0, 0.3448, 0.7737], ["Au", "2b", 0.5, 0.1582, 0.2423]], "relaxed_in": "r²SCAN", "starting_structure": "a calculated one from the Alexandria database"}, "values": {"sites": {"Au1": {"isomer_shift_mm_per_s": null, "quadrupole_splitting_mm_per_s": -2.08, "Vzz_1e21_V_per_m2": -18.1, "asymmetry": 0.73, "Vzz_axis": "along a"}, "Au2": {"isomer_shift_mm_per_s": null, "quadrupole_splitting_mm_per_s": 1.83, "Vzz_1e21_V_per_m2": 15.9, "asymmetry": 0.72, "Vzz_axis": "along c (towards a neighbouring Y)"}}}, "ground_state": {"method": "r²SCAN", "program": "dft", "energy_above_hull_meV_per_atom": 47, "magnetic_order": "none"}, "notes_on_the_results": {"notes": ["The parameters are for atoms at rest. Velocities are for the γ ray of 77.3 keV. The splitting has the sign of eQVzz, for the ground level's tabulated quadrupole moment Q of +547 mb (Stone, IAEA, INDC(NDS)-0833, 2021). A site's number counts its element's sites in the structure's order.", "At Au1 the isomer shift comes out as +6.61 mm/s.", "At Au2 the isomer shift comes out as +6.45 mm/s.", "By Löwdin's projections in the DFT code, Au1's d orbitals hold 9.51 electrons, and dxy + dx²−y² − (dxz + dyz)/2 − dz² is 0.00, with z along the axis of Vzz; Au2's d orbitals hold 9.51 electrons, and dxy + dx²−y² − (dxz + dyz)/2 − dz² is −0.01, with z along the axis of Vzz. These counts move charge from anions to cations, so they compare only between sites with like neighbours, and to about 0.03 electron. A positive imbalance makes Vzz more positive, but uneven p orbitals, which aren't counted, often outweigh it.", "The isomer shift is against a source in Pt, from the density at the nucleus by a straight line that is fitted to the measured shifts of 12 sites. It misses those by nearly a fifth of their range, so the shift isn't given as a value."]}, "run_times": {"this_property": ["r²SCAN single point with electric field gradients (12 atoms, 630 k-points): 5.0 min on 4 vCPUs (Intel Xeon).", "r²SCAN single point with electric field gradients on a coarser k-mesh as a check (12 atoms, 280 k-points): 2.2 min on 4 vCPUs (Intel Xeon).", "r²SCAN single point (12 atoms, 280 k-points): 76 s on 4 vCPUs (AMD EPYC).", "Together these used 34 vCPU-minutes."]}}